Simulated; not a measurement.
{"material": "Two layers of CdCl₂, antiparallel", "series": ["One layer on CdCl₂, antiparallel, on a common lattice: the upper layer changes", "CdCl₂ on one layer, antiparallel, on a common lattice: the lower layer changes", "Bilayers of one compound, octahedral (T), in which one layer is the mirror image of the other: the compound changes"], "method": "Plane-wave PAW DFT in VASP, with static nuclei and a dipole correction, for a free-standing stack. It's relaxed in r²SCAN+rVV10 at 380 eV and 12×12 k-points, and again in each of rev-vdW-DF2, optB86b-vdW and LDA, on that method's own lattice. The lattice is the lone layer's. HSE06-D3(BJ) gives single points on the r²SCAN+rVV10 structures, at 350 eV and 9×9 k-points. Levels are generalised Kohn–Sham ones, on the mesh and the lines of symmetry, or for HSE06 on its mesh and at the main method's edges and valleys. Spin–orbit coupling is left out unless it's named, and starts with spin were tried in r²SCAN+rVV10. Each layer's type of structure is assumed, and it may never have been made in that form. The whole upper layer is shifted along the cell's long diagonal, and at each shift only its mean place in the plane is held. Each stacking keeps its symmetry, which in the hollows is threefold. Barriers and stresses are read from a Fourier series through those energies and slopes. Real bilayers switch by moving their walls, so the barrier gives no coercive field. The FFT grids are set by hand, so that compared runs share them, and VASP warns wherever one is under its accurate size.", "definitions": "In the eclipsed stacking the facing anions lie over each other, and the hollow ones are a third and two thirds of the cell's long diagonal from it. A stacking's letters are its planes' sites from the bottom, with capitals for the anions and a space between layers. Two layers are parallel if the sites run the same way from the first plane of each to its second. The binding energy is against the layers alone on the same lattice, per area of one interface, and a spacing is between the facing planes of atoms. The potential's step is the electrostatic potential in the vacuum above less that below, and so is positive where the dipole points up. An electron's vacuum level is that much higher below than above. The polarisation is the dipole per area, which is ε₀ times the step. The moved electrons are those that cross the middle of a gap as the layers are put together.", "known_errors": ["Against measurements, r²SCAN+rVV10's mean absolute error, as a share of their mean, is 16% for the steps of BN's and four dichalcogenides' parallel stacks of 2 to 6 layers (chiefly Wang et al., arXiv:2108.07659, and Cao et al., arXiv:2407.20303; 14 values, mostly too low; 18% in changes between like cases, with 13 of 16 the right way; mark met); 2.8% for a BN bilayer's steps up to 1.7 GPa (arXiv:2609.30491; 5 values, mostly too high; 13% in changes between like cases, with 10 of 10 the right way; mark met); 6% for the splittings at K between the layers of WSe₂ (2 values; 36% in changes between like cases, with 1 of 1 the right way; mark met); 7% for bilayers' shear modes (10 values, mostly too low; 29% in changes between like cases, with 4 of 4 the right way; mark met); 6% for their breathing modes (7 values, mostly too low; 48% in changes between like cases, with 5 of 5 the right way; mark met); 51% for a shear wall's width in WS₂ (Weston et al., arXiv:1911.12664, who don't define it; 1 value, too high; mark missed); 0.3% for hexagonal layers' lattice constants, against their bulk crystals' (11 values, mostly too high; 2.2% in changes between like cases, with 53 of 53 the right way; mark met); 1.6% for the distances between layers' middles, against their bulk crystals' (13 values, mostly too high; 3.4% in changes between like cases, with 67 of 67 the right way; mark met). The marks are our own, and were set beforehand.", "Barriers and binding energies weren't checked against measurements. In an early sample of these bilayers, the bridge's energy differs from the RPA's by 6% (40 cases, and 30% at worst) in r²SCAN+rVV10, and by 77% (40 cases, mostly above, and 124% at worst) in HSE06-D3(BJ). Neither the RPA nor HSE06-D3(BJ) has its own spacings, on which that energy depends steeply.", "The LDA has no long-range dispersion. Its binding energies in an early sample of bilayers differ from r²SCAN+rVV10's by 34% (144 cases, mostly below, and 50% at worst).", "In an early sample, Quantum ESPRESSO differs from VASP by 7% (47 cases, mostly below, and at worst −9.9 against +1.9 mV) in the step, and 11% (56 cases, mostly below, and 18% at worst) in the bridge's energy. Each such percentage is the sum of the differences' sizes over the sum of the values'. A later case can differ by more than the sample's worst.", "A Janus layer's own step differs between the codes through Quantum ESPRESSO's potentials, which were made for PBE. In one MoSSe layer its step is 11% under VASP's with PseudoDojo's and 5% over with SG15's, while harder potentials move VASP's by under 2%.", "Band edges and gaps weren't checked against measurements. These methods' gaps, HSE06's included, are usually under a free layer's quasiparticle gap."], "layers_from_the_bottom": [{"layer": "CdCl₂", "structure": "octahedral (T)", "r²SCAN+rVV10": {"own_lattice_constant_A": 3.812, "strain_percent": 0.0, "size_of_its_own_step_V": 0.0}}], "symmetry": "The two hollow stackings are each other's mirror images, with the same energy and opposite dipoles. So only the first is listed, and the bridge and the eclipsed stacking have no vertical dipole.", "lattice_constant_A": {"r²SCAN+rVV10": 3.812, "rev-vdW-DF2": 3.832, "optB86b-vdW": 3.819, "LDA": 3.747}, "binding_energy_in_the_lower_hollow_meV_per_A2": {"r²SCAN+rVV10": 11.68, "LDA": 7.06}, "stackings": {"first hollow": {"sites": "AbC AcB", "spacing_A": {"r²SCAN+rVV10": 2.977, "rev-vdW-DF2": 2.963, "optB86b-vdW": 2.957, "LDA": 2.842}, "potential's_step_mV": {"r²SCAN+rVV10": -14.8, "rev-vdW-DF2": -6.5, "optB86b-vdW": -6.7, "LDA": -8.5, "HSE06-D3(BJ)": -14.4}, "upward_force_left_on_the_upper_layer_eV_per_A_per_cell": {"HSE06-D3(BJ)": -0.02}, "electrons_moved_up_1e12_per_cm2": {"r²SCAN+rVV10": [0.17]}, "rise_of_the_mean_potential_at_the_atoms_between_the_layers_mV": {"r²SCAN+rVV10": -13.9, "rev-vdW-DF2": -6.7, "rev-vdW-DF2 with spin–orbit coupling": -6.7, "optB86b-vdW": -6.8, "LDA": -7.5, "HSE06": -13.4}, "shear_mode_of_rigid_layers_per_cm": {"r²SCAN+rVV10": 16.8, "rev-vdW-DF2": 16.2, "optB86b-vdW": 16.6, "LDA": 16.7}, "breathing_mode_of_rigid_layers_per_cm": {"r²SCAN+rVV10": 32.0, "rev-vdW-DF2": 31.1, "optB86b-vdW": 32.0, "LDA": 32.2}, "gap_eV": {"r²SCAN+rVV10": 4.447, "rev-vdW-DF2": 3.629, "rev-vdW-DF2 with spin–orbit coupling": 3.602, "optB86b-vdW": 3.696, "LDA": 3.704, "HSE06": 5.218}, "valence_and_conduction_edges_against_the_vacuum_above_eV": {"r²SCAN+rVV10": [-8.333, -3.885], "rev-vdW-DF2": [-8.105, -4.476], "rev-vdW-DF2 with spin–orbit coupling": [-8.078, -4.475], "optB86b-vdW": [-8.061, -4.366], "LDA": [-7.962, -4.258], "HSE06": [-8.895, -3.676]}, "their_places": {"r²SCAN+rVV10": ["Γ, with 39% and 61% on the layers from the bottom", "Γ, with 52% and 48% on the layers from the bottom"], "rev-vdW-DF2 with spin–orbit coupling": ["Γ, with 45% and 55% on the layers from the bottom", "Γ, with 51% and 49% on the layers from the bottom"], "HSE06": ["Γ, with 40% and 60% on the layers from the bottom", "Γ, with 52% and 48% on the layers from the bottom"]}}, "bridge": {"sites": "midway between the hollows", "energy_over_the_first_hollow_meV_per_cell": {"r²SCAN+rVV10": 13.75, "LDA": 12.14, "HSE06-D3(BJ)": 14.81}, "spacing_A": {"r²SCAN+rVV10": 3.103, "LDA": 2.977}, "upward_force_left_on_the_upper_layer_eV_per_A_per_cell": {"HSE06-D3(BJ)": -0.022}}, "eclipsed": {"sites": "AbC CbA", "energy_over_the_first_hollow_meV_per_cell": {"r²SCAN+rVV10": 59.64, "rev-vdW-DF2": 57.55, "optB86b-vdW": 63.82, "LDA": 45.61, "HSE06-D3(BJ)": 68.0}, "spacing_A": {"r²SCAN+rVV10": 3.644, "rev-vdW-DF2": 3.607, "optB86b-vdW": 3.591, "LDA": 3.527}, "upward_force_left_on_the_upper_layer_eV_per_A_per_cell": {"HSE06-D3(BJ)": -0.026}}}, "sliding_between_the_hollows": {"change_in_the_step_from_the_first_to_the_second_mV": {"r²SCAN+rVV10": 29.6, "rev-vdW-DF2": 13.0, "optB86b-vdW": 13.4, "LDA": 16.9, "HSE06-D3(BJ)": 28.7}, "half_the_change_in_polarisation_pC_per_m": {"r²SCAN+rVV10": 0.131, "rev-vdW-DF2": 0.057, "optB86b-vdW": 0.059, "LDA": 0.075, "HSE06-D3(BJ)": 0.127}, "methods_agree_on_that_change's_sign": "yes", "barrier_from_the_lower_hollow_meV_per_cell": {"r²SCAN+rVV10": 13.75, "LDA": 12.14}, "barrier_from_the_lower_hollow_meV_per_A2": {"r²SCAN+rVV10": 1.092, "LDA": 0.999}, "largest_shear_stress_out_of_the_lower_hollow_MPa": {"r²SCAN+rVV10": 252.0, "rev-vdW-DF2": 235.0, "optB86b-vdW": 252.0, "LDA": 239.0}}, "lone_wall_between_opposite_domains": {"model": "These are worked out from each method's sliding curve and the layer's stiffness, by the continuum Frenkel–Kontorova model of two flat sheets that share the strain, and not from a cell with a wall in it. A shear wall runs along the slip, and a tensile one across it. The width is the slip over its steepest gradient.", "layer's_C11_and_C12_N_per_m": {"r²SCAN+rVV10": [33.0, 10.6], "rev-vdW-DF2": [30.3, 10.0], "optB86b-vdW": [30.9, 10.1], "LDA": [33.3, 10.5]}, "shear_wall's_energy_eV_per_nm": {"r²SCAN+rVV10": 0.409, "rev-vdW-DF2": 0.379, "optB86b-vdW": 0.394, "LDA": 0.392}, "shear_wall's_width_nm": {"r²SCAN+rVV10": 2.78, "rev-vdW-DF2": 2.75, "optB86b-vdW": 2.68, "LDA": 2.88}, "tensile_wall's_energy_eV_per_nm": {"r²SCAN+rVV10": 0.702, "rev-vdW-DF2": 0.654, "optB86b-vdW": 0.679, "LDA": 0.67}, "tensile_wall's_width_nm": {"r²SCAN+rVV10": 4.78, "rev-vdW-DF2": 4.75, "optB86b-vdW": 4.62, "LDA": 4.93}}, "r²SCAN+rVV10_along_the_long_diagonal": {"shift_from_the_eclipsed_stacking_A": [0.0, 1.101, 2.201, 2.751, 3.302], "energy_meV_per_cell": [59.64, 39.57, 0.0, 8.0, 13.75], "spacing_A": [3.644, 3.381, 2.977, 3.053, 3.103], "potential's_step_mV": [0.0, -2.9, -14.8, -10.1, 0.0]}, "r²SCAN+rVV10_structure_in_the_first_hollow": {"cell_A": [[3.3017, -1.9062, 0.0], [3.3017, 1.9062, 0.0], [0.0, 0.0, 24.0]], "fractional_positions": {"Cl": "0.0000 0.0000 0.3171; 0.6667 0.6667 0.4380; 0.0000 0.0000 0.5620; 0.3333 0.3333 0.6828", "Cd": "0.3333 0.3333 0.3776; 0.6667 0.6667 0.6224"}}, "run_times": ["r²SCAN+rVV10 relaxation in VASP, 7 runs (3 to 6 atoms): 111 to 377 s each on 8 vCPUs (AMD EPYC, Intel Xeon).", "r²SCAN+rVV10 relaxation in VASP, 4 runs (6 atoms): 328 to 486 s each on 16 vCPUs (AMD EPYC, Intel Xeon).", "r²SCAN+rVV10 single point and bands in VASP (6 atoms): 202 s on 16 vCPUs (Intel Xeon).", "r²SCAN+rVV10 single points in VASP (6 atoms): 1,041 s on 8 vCPUs (AMD EPYC).", "rev-vdW-DF2 relaxation in VASP, 9 runs (3 to 6 atoms): 44 to 441 s each on 8 vCPUs (AMD EPYC).", "rev-vdW-DF2 single point and bands in VASP (6 atoms): 136 s on 8 vCPUs (AMD EPYC).", "rev-vdW-DF2 single point and bands with spin–orbit coupling in VASP (6 atoms): 279 s on 16 vCPUs (AMD EPYC).", "rev-vdW-DF2 single points in VASP (6 atoms): 318 s on 8 vCPUs (AMD EPYC).", "optB86b-vdW relaxation in VASP, 9 runs (3 to 6 atoms): 41 to 427 s each on 8 vCPUs (AMD EPYC, Intel Xeon).", "optB86b-vdW single point and bands in VASP (6 atoms): 99 s on 8 vCPUs (Intel Xeon).", "optB86b-vdW single points in VASP (6 atoms): 314 s on 8 vCPUs (AMD EPYC).", "LDA relaxation in VASP, 9 runs (3 to 6 atoms): 14 to 267 s each on 8 vCPUs (AMD EPYC, Intel Xeon).", "LDA single point and bands in VASP (6 atoms): 133 s on 8 vCPUs (Intel Xeon).", "LDA single points in VASP (6 atoms): 213 s on 8 vCPUs (AMD EPYC).", "HSE06-D3(BJ) single point in VASP, 3 runs (6 atoms): 918 to 1,748 s each on 32 vCPUs (AMD EPYC, Intel Xeon).", "r²SCAN+rVV10 single points with spin in VASP (6 atoms): 458 s on 8 vCPUs (Intel Xeon).", "r²SCAN+rVV10 single points of the layers, together and alone, in VASP (6 atoms): 328 s on 8 vCPUs (AMD EPYC)."]}